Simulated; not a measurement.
{"formula": "RbZn(HSeO3)2Br", "space_group": "P2/c", "property": "refractive index and optical absorption", "method": {"name": "r²SCAN by independent particles, moved to HSE06's gap, without excitons, local fields, phonons or spin–orbit coupling", "program": "dft", "known_error": "In our tests on 54 crystals with direct gaps over 1.2 eV, it missed the refractive index measured below the gap by 3% on average, while Abbe numbers were about a quarter too high, and absorption near the edge was often only half the measured."}, "notes": ["The remaining notes are on the crystal's structure and ground state.", "The gap in r²SCAN is typically 20 to 30% too narrow, by our tests."], "structure": {"cell": {"a": 6.489, "b": 6.264, "c": 10.732, "beta": 103.35}, "sites": [["Rb", "2e", 0, 0.167, 0.25], ["Zn", "2f", 0.5, 0.5521, 0.25], ["H", "4g", 0.0667, 0.3421, 0.59], ["Se", "4g", 0.295, 0.3157, 0.9869], ["Br", "2f", 0.5, 0.9436, 0.25], ["O", "4g", 0.035, 0.2203, 0.9239], ["O", "4g", 0.2464, 0.4534, 0.1145], ["O", "4g", 0.3133, 0.4879, 0.3827]], "relaxed_in": "r²SCAN", "starting_structure": "a calculated one from the Materials Project"}, "values": {"refractive_index_at_long_wavelengths": 1.75, "electronic_permittivity": 3.05, "refractive_index_at_589_nm": 1.77, "refractive_index_at_589_nm_by_polarisation": {"at 24° from a": 1.74, "along b": 1.77, "at 11° from c": 1.82}, "birefringence_at_long_wavelengths": 0.073, "birefringence_at_589_nm": 0.081, "abbe_number": 38, "onset_of_direct_absorption_at_1_per_μm_eV": 5.68, "onset_above_band_gap_eV": 0.11, "onset_of_direct_absorption_at_10_per_μm_eV": 6.14, "direct_absorption_at_589_nm_per_μm": 0, "efficiency_of_an_ideal_solar_cell_0.5_μm_thick_by_direct_absorption_percent": 0.0}, "ground_state": {"method": "r²SCAN", "program": "dft", "energy_above_hull_meV_per_atom": 0, "magnetic_order": "none"}, "notes_on_the_results": {"notes": ["Every transition is moved up by 0.85 eV, which makes the least direct gap 5.67 eV, as in HSE06. The band gap in HSE06 is 5.56 eV, and without phonons nothing is absorbed between the two.", "The transition across r²SCAN's least direct gap, at Γ, is weak: its Kane energy 2|p|²/m is 0.94 eV, as a mean over polarisations. The first transition at that point whose mean Kane energy is 1 eV or more lies 0.46 eV higher.", "Some polarisation reaches 1 per μm at 5.67 eV, and at 5.84 eV all of them do, a spread of 0.17 eV. The first polarisation lies nearly perpendicular to the ab plane and the last along a, 81° apart.", "Up to 13 eV, the mean ε₂, smoothed, has peaks of 4.0 at 7.4 eV and 3.1 at 11.6 eV.", "The onsets share the error of HSE06's gap. In our tests on crystals other than halides to which it gave 4 to 6 eV, HSE06 missed 14 measured band gaps by 0.4 eV on average, nearly always too narrow, and 28 edges of absorption by as much, either way."]}, "run_times": {"this_property": ["HSE06 single point with band energies (26 atoms, 12 k-points, bands at 6 k-points): 34 s on 16 vCPUs (AMD EPYC).", "r²SCAN single point with independent-particle optics, 2 runs (26 atoms, 36 k-points): 35 s (1 k-point for the optics, 53 empty bands) and 14 min (87 empty bands) on 4 vCPUs (AMD EPYC).", "Together these used 66 vCPU-minutes."]}}